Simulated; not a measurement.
{"formula": "Cs2RbCo2F7", "space_group": "Imm2", "property": "altermagnetism and spin splitting", "method": {"name": "r²SCAN+U (U = 2.3 eV on Co)", "program": "dft", "known_error": "Its classing of a given order agreed with a second analysis for all 137 antiferromagnets in our tests, so it is as sure as the calculated order and structure."}, "notes": ["The remaining notes are on the crystal's structure and ground state.", "In our tests on five chlorides and bromides, the gap in r²SCAN with a U was up to 1.5 eV too narrow. We have tested no fluoride, whose gap may be several eV too narrow.", "r²SCAN+U can choose the wrong magnetic order, or give one to a crystal that really has none.", "With a U, an order of the d orbitals can distort a crystal far more than it really does."], "structure": {"cell": {"a": 4.195, "b": 22.889, "c": 4.195}, "sites": [["Cs", "4d", 0, 0.1844, 0], ["Rb", "2a", 0, 0, 0.0033], ["Co", "4d", 0, 0.4109, 0.0009], ["F", "2b", 0, 0.5, 0.9983], ["F", "4d", 0, 0.0887, 0.5014], ["F", "4d", 0, 0.3227, 0.0025], ["F", "4d", 0, 0.4113, 0.5011]], "relaxed_in": "r²SCAN+U (U = 2.3 eV on Co)", "starting_structure": "a calculated one from the Alexandria database"}, "values": {"is_altermagnet": false, "largest_spin_moment_within_a_sphere_μB": 2.63, "best_other_order_less_best_altermagnet_meV_per_magnetic_atom": -26}, "ground_state": {"method": "r²SCAN+U", "program": "dft", "energy_above_hull_meV_per_atom": 3, "magnetic_order": "antiferromagnetic"}, "notes_on_the_results": {"notes": ["In the calculated order, spins are opposed in all of the Co–Co pairs at 4.08 Å and in all at 4.20 Å. The real crystal's pattern can be another.", "It isn't an altermagnet, since a translation takes one spin's atoms to the other's, which makes the two spins' bands the same at every k-point. Of the orders that were searched, the best altermagnet lies 26 meV per Co higher. That compares the best order of each sort on the structure and k-points of the search's rougher runs, and so leaves out what each gains by relaxing.", "The remaining notes are on the crystal's structure and ground state.", "The crystal's structure is within 0.1 Å of space group I4/mmm.", "The crystal's relaxation began in space group I4/mmm with 12 atoms in the primitive cell, and didn't keep that symmetry."]}}